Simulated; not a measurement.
{"formula": "Cs2Ni(NO3)4", "space_group": "P-1", "property": "surface energy and band edges", "of": {"face": "(0 1 0)", "termination": "O (out of 3 O), with N at 0.88 Å, 2 O (out of 3 O) at 1.19 Å and O at 1.37 Å beneath it as cut"}, "method": {"name": "r²SCAN+U (U = 2.4 eV on Ni) on a slab, with HSE06 for the band edges that are marked so", "program": "dft", "known_error": "Magnets with a gap are untested, and on ten faces of other crystals ionisation energies were on average 0.8 eV too low in r²SCAN and 0.4 eV off in HSE06, and up to 1.7 and 1.1 too low. No slab in those tests had a U."}, "notes": ["The slab was started in the crystal's magnetic order, and no other was tried at the face.", "The band edges are the crystal's own, and leave out the face's states in the gap.", "The moments are sizes, for each element's outermost atoms, however deep those lie. Each is within a sphere whose radius is about 0.4 of its atom's shortest bond, so a change in that bond at the face changes the value by that alone.", "The cut isn't flat, but goes round some atoms.", "The cut breaks 17.1 Cs–O (3.16 to 3.42 Å) bonds per nm², besides 2.4 Cs–N (3.63 to 3.73 Å) contacts, for the two new faces together.", "With a U, the d or f electrons at a face may have several states, and no other was sought.", "The slab is bare and stoichiometric. A learned potential (PET-OMat) chose its cut and starting positions, from which r²SCAN+U relaxed it, with its middle held. A reconstruction may have been missed.", "The remaining notes are on the crystal's structure and ground state.", "In our tests on oxides of divalent Mn or Ni, the gap in r²SCAN with a U was mostly too narrow, by up to 1.8 eV.", "r²SCAN+U can choose the wrong magnetic order, or give one to a crystal that really has none."], "caution": "The crystal's structure or ground state is in some doubt; see the notes after the results.", "values": {"surface_energy_J_per_m2": 0.17, "ionisation_energy_eV": 6.84, "electron_affinity_eV": 3.31, "ionisation_energy_hse06_eV": 7.81, "electron_affinity_hse06_eV": 2.82, "gap_at_face_eV": 3.11, "filled_surface_states_above_valence_top_eV": 0.42, "tensile_surface_stress_averaged_over_directions_N_per_m": 0.0, "outer_atoms_move_out_from_slab_middle_A": {"O": -0.16}, "moment_within_spheres_of_topmost_atoms_μB": {"Ni": 1.69}, "their_moment_within_spheres_in_the_crystal_μB": {"Ni": 1.68}}, "structure": {"cell": {"a": 6.262, "b": 7.762, "c": 13.317, "alpha": 88.46, "beta": 78.64, "gamma": 72.3}, "sites": [["Cs", "2i", 0.159, 0.2208, 0.0966], ["Cs", "2i", 0.3502, 0.2973, 0.4208], ["Ni", "2i", 0.4392, 0.7645, 0.2356], ["N", "2i", 0.0053, 0.8731, 0.3766], ["N", "2i", 0.242, 0.4661, 0.7052], ["N", "2i", 0.3068, 0.6525, 0.0935], ["N", "2i", 0.3157, 0.9609, 0.8102], ["O", "2i", 0.0708, 0.7129, 0.4007], ["O", "2i", 0.0946, 0.5854, 0.6749], ["O", "2i", 0.129, 0.9302, 0.3024], ["O", "2i", 0.1755, 0.0188, 0.5785], ["O", "2i", 0.1809, 0.0669, 0.878], ["O", "2i", 0.2295, 0.4242, 0.7982], ["O", "2i", 0.2452, 0.5998, 0.0221], ["O", "2i", 0.3088, 0.8061, 0.7962], ["O", "2i", 0.3052, 0.5753, 0.1784], ["O", "2i", 0.3803, 0.7904, 0.0871], ["O", "2i", 0.4256, 0.3752, 0.6442], ["O", "2i", 0.476, 0.0086, 0.7505]], "relaxed_in": "r²SCAN+U (U = 2.4 eV on Ni)", "starting_structure": "a calculated one from the Materials Project", "slab": {"atoms": 114, "thickness_A": 22.2, "surface_cell": {"a": 6.26, "b": 13.32, "gamma": 101.4}}}, "ground_state": {"method": "r²SCAN+U", "program": "dft", "energy_above_hull_meV_per_atom": 0, "magnetic_order": "ferromagnetic", "kind_of_order_is_decided_in_this_method": false}, "notes_on_the_results": {"notes": ["Another cut of this face gives 0.28 J/m².", "The remaining notes are on the crystal's structure and ground state.", "The magnetic order is undecided, since the lowest states are too close to rank with confidence."]}, "run_times": {"this_property": ["The learned potential PET-OMat, first guess at the structure, which DFT may not use (38 atoms): 21 s on 4 vCPUs (AMD EPYC).", "The learned potential PET-OMat, screening and relaxations of candidate slabs, 5 runs: from 3.3 min (at most 96 atoms, 1 face) to 20 min (at most 200 atoms, 9 faces) on 16 vCPUs (AMD EPYC), summing to 44 min.", "r²SCAN+U relaxation in a fixed cell, 10 runs (spin-polarised, cell with vacuum): from 38 s (38 atoms, 9 k-points, 5 steps) to 4.1 min (114 atoms, 6 k-points, 10 steps) on 16 vCPUs (AMD EPYC), summing to 22 min.", "r²SCAN+U single point, 18 runs (spin-polarised): from 15 s (38 atoms, 4 k-points, cell with vacuum) to 2.5 min (114 atoms, 8 k-points, cell with vacuum) on 16 vCPUs, summing to 17 min.", "r²SCAN+U single point with band energies, 7 runs (spin-polarised): from 14 s (38 atoms, 12 k-points, bands at 1 k-point) to 4.6 min (114 atoms, 8 k-points, bands at 17 k-points, cell with vacuum) on 16 vCPUs, summing to 18 min.", "HSE06 single point with band energies (38 atoms, 12 k-points, bands at 1 k-point, spin-polarised): 37 s on 32 vCPUs (Intel Xeon).", "HSE06 single point, 5 runs (spin-polarised, cell with vacuum): from 45 s (38 atoms, 4 k-points) to 3.8 min (76 atoms, 2 k-points) on 16 vCPUs, summing to 9.8 min.", "Together these used 30 vCPU-hours.", "These runs were for 5 cuts of its faces together."]}}